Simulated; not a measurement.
{"formula": "Rb5GaCl6", "space_group": "C2/m", "property": "electric field gradients and quadrupole couplings", "method": {"name": "r²SCAN+rVV10", "program": "dft", "known_error": "In our tests on 74 crystals, 83 quadrupole couplings of various elements lay typically 10% from the measured ones, and within 25% four times in five, though small ones can be far off."}, "notes": ["The gradients are for atoms at rest. Vzz is the tensor's principal value of largest size. A coupling is the size of eQVzz/h, for the isotope's tabulated quadrupole moment Q (Stone, IAEA, INDC(NDS)-0833, 2021). A site's number counts its element's sites in the structure's order.", "The remaining notes are on the crystal's structure and ground state.", "The gap of a halide in r²SCAN+rVV10 is typically 25 to 35% too narrow, by our tests."], "values": {"sites": {"Rb1": {"Vzz_1e21_V_per_m2": -2.23, "asymmetry": 0.74, "isotope": "87Rb", "quadrupole_coupling_size_MHz": 7.2, "highest_NQR_line_MHz": 3.91}, "Rb2": {"Vzz_1e21_V_per_m2": -1.29, "asymmetry": 0.44, "isotope": "87Rb", "quadrupole_coupling_size_MHz": 4.16, "highest_NQR_line_MHz": 2.15}, "Rb3": {"Vzz_1e21_V_per_m2": 1.17, "asymmetry": 0.02, "isotope": "87Rb", "quadrupole_coupling_size_MHz": 3.78, "highest_NQR_line_MHz": 1.89}, "Ga": {"Vzz_1e21_V_per_m2": -0.1, "asymmetry": 0.33, "isotope": "69Ga", "quadrupole_coupling_size_MHz": 0.414, "highest_NQR_line_MHz": 0.211}, "Cl1": {"Vzz_1e21_V_per_m2": 2.12, "asymmetry": 0.18, "Vzz_axis": "along its bonds to Ga and Rb", "isotope": "35Cl", "quadrupole_coupling_size_MHz": 4.18, "highest_NQR_line_MHz": 2.1}, "Cl2": {"Vzz_1e21_V_per_m2": 2.08, "asymmetry": 0.1, "Vzz_axis": "along its bonds to Ga and Rb", "isotope": "35Cl", "quadrupole_coupling_size_MHz": 4.12, "highest_NQR_line_MHz": 2.06}}}, "structure": {"cell": {"a": 7.908, "b": 13.697, "c": 7.904, "beta": 109.5}, "sites": [["Rb", "2a", 0, 0, 0], ["Rb", "4g", 0, 0.3316, 0], ["Rb", "4h", 0, 0.1663, 0.5], ["Ga", "2d", 0, 0.5, 0.5], ["Cl", "4i", 0.2613, 0, 0.7427], ["Cl", "8j", 0.241, 0.3397, 0.7424]], "relaxed_in": "r²SCAN+rVV10", "starting_structure": "a calculated one from the Alexandria database"}, "ground_state": {"method": "r²SCAN+rVV10", "program": "dft", "energy_above_hull_meV_per_atom": 73, "magnetic_order": "none"}, "notes_on_the_results": {"notes": ["By Löwdin's projections, Cl1's p orbital along the axis of Vzz holds 1.87 electrons, and the two across it 1.93 each on average; Cl2's p orbital along the axis of Vzz holds 1.87 electrons, and the two across it 1.93 each on average. These counts move charge from anions to cations, so they compare only between sites with like neighbours, and to about 0.03 electron. In our tests an imbalance of under 0.2 electron followed the gradient poorly."]}, "run_times": {"this_property": ["r²SCAN+rVV10 single point with electric field gradients (12 atoms, 96 k-points): 13 s on 16 vCPUs (Intel Xeon).", "r²SCAN+rVV10 single point (12 atoms, 96 k-points): 16 s on 16 vCPUs (Intel Xeon).", "Together these used 7.7 vCPU-minutes."]}}